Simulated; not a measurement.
{"formula": "Rb2NaGeBr5", "space_group": "Cmc2_1", "property": "band gap", "method": {"name": "HSE06, without phonons or spin–orbit coupling, but for the values that name the coupling", "program": "dft", "known_error": "In our tests on 31 oxides and halides of Zn, Cd, Ga, In, Ge, Sn or Sb, HSE06's gap was nearly always narrower than the measured one, by 0.55 eV on average."}, "notes": ["HSE06's band edges were sought on its k-mesh, at points where the ground state's bands lie at or near their edges, and where its own levels pointed to a narrower gap. So a place that symmetry doesn't fix is usually taken from those bands, and is only rough.", "Coordinates of k are in the reciprocal axes of the conventional cell."], "values": {"band_gap_eV": 2.99, "gap_type": "indirect", "valence_top_at": "zone-boundary point k = (0.5, 0.5, 0)", "conduction_bottom_at": "near k = (0.23, 0, 0)", "least_direct_gap_eV": 3.3, "least_direct_gap_at": "zone-boundary point k = (0.5, 0.5, 0)", "band_gap_with_spin_orbit_eV": 2.92}, "structure": {"cell": {"a": 4.804, "b": 18.554, "c": 13.336}, "sites": [["Rb", "4a", 0, 0.1113, 0], ["Rb", "4a", 0, 0.1431, 0.3729], ["Na", "4a", 0, 0.215, 0.6569], ["Ge", "4a", 0, 0.4633, 0.2357], ["Br", "4a", 0, 0.055, 0.6396], ["Br", "4a", 0, 0.2877, 0.0261], ["Br", "4a", 0, 0.3305, 0.3074], ["Br", "4a", 0, 0.3705, 0.6845], ["Br", "4a", 0, 0.4898, 0.9196]], "relaxed_in": "r²SCAN+rVV10", "starting_structure": "a calculated one from the Alexandria database"}, "ground_state": {"method": "r²SCAN+rVV10", "program": "dft", "energy_above_hull_meV_per_atom": 57, "band_gap_eV": 2.49, "magnetic_order": "none"}, "notes_on_the_results": {"notes": ["The gap with spin–orbit coupling is HSE06's, less the 0.07 eV that the coupling takes from the gap in r²SCAN on this structure."]}, "run_times": {"this_property": ["HSE06 single point with band energies (18 atoms, 20 k-points, bands at 3 k-points): 26 s on 32 vCPUs (Intel Xeon).", "r²SCAN single point, 2 runs (18 atoms): 30 s (20 k-points) and 50 s (80 k-points) on 4 vCPUs (Intel Xeon).", "r²SCAN single point with band energies, 2 runs (18 atoms, 20 k-points): 11 s (bands at 30 k-points) and 26 s (bands at 54 k-points) on 16 vCPUs (Intel Xeon).", "r²SCAN single point with band energies (18 atoms, 20 k-points, bands at 14 k-points): 40 s on 4 vCPUs (Intel Xeon).", "r²SCAN+SOC single point with band energies (18 atoms, 20 k-points, with a search for the band edges over many further k-points): 2.1 min on 16 vCPUs (Intel Xeon).", "Together these used 65 vCPU-minutes.", "Of these, the runs added for a study of the band edges with spin–orbit coupling (methods run: r²SCAN, r²SCAN+SOC) used 51 vCPU-minutes.", "A calculation may also rest on runs that weren't added for it."]}}